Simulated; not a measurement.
{"material": "amorphous SiO₂/largely crystalline HfO₂ with an oxide layer of 75% Sc and 25% Ta", "family": "dipole layers between amorphous silica and largely crystalline hafnia", "design": {"dopant": "Ta", "codopant": "Sc", "share": 75}, "added_cations_1e14_per_cm2": {"Sc": 5.44, "Ta": 1.81}, "method": "Learned potentials made this structure. NEP89 quenched the two films, and PET-MAD relaxed them, and then, with every mass set to 25 u, melted the middle of the stack at 5000 K, held it at 3200 K for 4.5 ps, cooled it to 1400 K in 9 ps and then to 100 K, and relaxed it. r²SCAN at 500 eV (PAW, Γ point, dipole correction) then relaxed it for up to 12 steps, towards 0.12 eV/Å. Atoms tagged 0 stayed where the potentials put them, and those tagged 2 moved as one body. The undoped stacks' and crystalline oxides' values were calculated beforehand in the DFT code, with the same PAW files. A threshold shift is the vacuum step of a blank, which is the same stack with a layer of HfO₂, less this stack's.", "check_against_measurements": "This method missed its check: for six elements, differences between mean shifts were 0.32 V off, where 0.25 was allowed and predicting no change gives 0.44. That supports a large change's direction, and not its size. The other quantities are unchecked. Measured with Sc alone, in other stacks: −0.05 V for a whole film of its oxide, with fixed charge taken out (Adachi et al., ECS Transactions 11(4), 157, 2007).", "limits": "There is no silicon channel, gate metal or fixed charge, and the layer was put at the interface by hand. The potentials have no explicit long-range electrostatics. PET-MAD's energies favour large dipoles more than r²SCAN's do, so it probably exaggerates differences between layers. The slab's free faces can set its gap. The melt's height is fixed by an assumed volume for each oxide, which the added thickness mostly repeats.", "note": "This is one small glass. Its step scatters from glass to glass by 0.6 to 1.2 V, depending on the layer, so only the mean of many is a prediction. A state's shares are as the DFT code divides it among the atoms, and another division would give other shares.", "zero_of_the_shifts": "The blank only adds HfO₂ to HfO₂, which should shift nothing, yet its vacuum step lies 0.26 ± 0.05 V from that of the stack with no layer, for an unknown cause. So the zero of these shifts is unsure by about that much, and those from the blank were mostly more negative than the measured ones. This layer's mean shift is negative from the blank and positive from the stack with no layer, so the calculation doesn't show which way it moves a threshold.", "threshold_shift_of_all_cells_V": {"mean": -0.131, "standard_error": 0.081, "cells": 126, "mean_from_the_stack_with_no_layer": 0.129}, "r2SCAN": {"vacuum_step_hafnia_less_silica_eV": -0.475, "slab_gap_eV": 3.562, "highest_filled_state_shares": {"Si": 0.01, "O": 0.94, "Hf": 0.02, "Ta": 0.01, "Sc": 0.03}, "lowest_empty_state_shares": {"Si": 0.02, "O": 0.21, "Hf": 0.0, "Ta": 0.0, "Sc": 0.76}, "threshold_shift_V": -0.377, "largest_force_left_eV_per_angstrom": 0.163, "dopants": {"Sc": {"effective_coordination_number": 4.44, "oxygen_bond_angstrom": 2.044, "share_of_its_oxygens_on_Si": 0.25, "share_of_its_oxygens_on_Hf": 0.6}, "Ta": {"effective_coordination_number": 5.09, "oxygen_bond_angstrom": 1.937, "share_of_its_oxygens_on_Si": 0.0, "share_of_its_oxygens_on_Hf": 0.8}}, "Si_O_Si_bridges": 43, "oxygens_on_one_Si": 10, "O_O_bonds": 0}, "structure_from_the_learned_potentials": {"cell_angstrom": [10.5, 10.5, 29.0], "elements": "Si O Si O O O O O O Si O O O O Si Si O Si O Si O O O O Si O Si Si O O Si O O Si Si Si O O O Si O Si O O O Si Si Si Si O O O O O O O O O O O Si Si O O Si O O Si O O O O O O O Hf Hf O O Hf O O O Hf O O Hf O Hf O O Hf O Hf O O Hf Hf O O Hf O O Hf O O O O Hf Hf Hf O O O O O Hf O Hf O O O O O O O O Hf Hf O O O Hf Hf Hf O O O O O O Hf Hf O O O O Ta O O O Sc Sc Sc Ta O Sc O O O Sc O O O Sc O", "tags": "0001010000110101000111100111100111110110010100100001100100011101111000111121211111212121212121111122121121212222111221222221121112212212122212221111111111111111111111", "positions_angstrom": [[9.522, 5.212, 6.462], [1.116, 10.161, 7.672], [8.882, 2.516, 6.455], [0.912, 7.724, 12.534], [2.77, 6.05, 5.629], [8.377, 3.047, 12.34], [8.828, 3.955, 5.678], [6.67, 3.954, 9.028], [2.35, 8.626, 5.747], [1.227, 9.735, 6.082], [8.888, 7.794, 12.28], [9.833, 5.343, 12.449], [7.623, 1.512, 6.188], [4.435, 8.152, 10.251], [9.323, 7.994, 6.401], [3.415, 4.452, 9.229], [2.025, 3.406, 5.367], [4.542, 7.228, 8.912], [2.175, 1.933, 7.417], [2.924, 0.693, 11.437], [8.553, 0.903, 10.802], [0.119, 1.243, 9.181], [4.358, 0.194, 11.93], [5.944, 7.46, 8.094], [6.15, 8.318, 6.714], [4.304, 8.206, 13.01], [7.496, 7.752, 11.415], [9.554, 7.888, 9.447], [2.668, 0.626, 9.785], [8.635, 5.38, 7.829], [1.447, 2.0, 5.96], [6.514, 9.034, 11.836], [6.274, 2.224, 10.897], [6.298, 5.665, 16.021], [9.529, 3.942, 11.666], [1.958, 3.607, 11.825], [1.71, 0.561, 5.239], [4.248, 3.091, 9.457], [5.411, 7.013, 15.911], [3.375, 7.465, 6.197], [9.518, 6.581, 5.619], [7.525, 1.772, 11.8], [7.717, 8.217, 6.294], [4.385, 5.724, 9.46], [3.365, 7.484, 7.823], [2.111, 4.739, 6.343], [10.243, 6.807, 11.962], [8.258, 4.146, 8.804], [6.875, 0.624, 7.354], [3.033, 4.495, 7.638], [9.944, 7.774, 7.907], [7.013, 0.949, 13.05], [2.126, 4.408, 13.201], [5.924, 9.937, 6.806], [8.842, 2.826, 8.053], [9.851, 9.421, 9.981], [4.935, 7.755, 5.742], [0.576, 4.932, 6.841], [10.242, 9.147, 5.713], [10.418, 6.858, 10.333], [9.25, 0.369, 9.405], [5.782, 2.676, 9.445], [5.98, 1.523, 8.346], [7.99, 7.669, 9.874], [5.161, 7.993, 11.692], [9.018, 4.345, 10.19], [0.28, 3.535, 15.943], [1.67, 0.915, 8.57], [10.326, 1.927, 6.083], [8.086, 10.448, 8.199], [2.293, 4.429, 10.412], [6.248, 6.713, 11.631], [4.958, 1.302, 20.144], [0.014, 9.478, 14.283], [1.456, 4.711, 23.756], [10.209, 10.474, 19.415], [8.461, 6.156, 22.226], [3.496, 1.787, 17.733], [6.783, 7.352, 18.67], [10.19, 7.2, 19.346], [10.155, 2.105, 18.649], [1.707, 0.731, 20.018], [6.704, 2.32, 21.75], [10.072, 3.75, 19.706], [1.449, 2.268, 23.693], [6.266, 2.28, 17.58], [3.205, 3.564, 23.332], [3.136, 2.704, 15.475], [6.706, 3.57, 23.337], [1.374, 6.204, 20.106], [4.959, 9.962, 23.753], [3.135, 2.244, 19.64], [10.203, 7.563, 21.735], [3.098, 9.151, 19.41], [8.376, 0.852, 20.156], [10.11, 7.476, 17.334], [6.859, 8.912, 19.736], [5.47, 10.341, 13.671], [6.709, 10.29, 21.939], [8.462, 9.968, 23.75], [6.788, 1.915, 19.495], [3.209, 5.034, 21.941], [6.826, 10.394, 18.266], [6.701, 5.512, 19.42], [10.206, 10.29, 21.929], [8.38, 1.383, 15.983], [3.204, 2.313, 21.745], [4.366, 3.772, 19.065], [4.959, 0.905, 22.23], [10.209, 8.817, 23.319], [1.457, 0.902, 22.218], [10.198, 2.317, 21.739], [10.066, 10.265, 17.494], [2.805, 2.243, 11.861], [8.946, 8.855, 19.732], [8.457, 2.275, 23.702], [4.959, 6.153, 22.229], [0.401, 3.12, 11.644], [3.21, 8.816, 23.323], [6.719, 7.568, 21.744], [3.213, 7.562, 21.74], [3.211, 10.286, 21.932], [4.953, 4.714, 23.761], [4.911, 9.107, 20.09], [6.078, 5.041, 17.584], [1.458, 7.52, 23.688], [7.853, 3.653, 19.594], [3.06, 5.412, 19.162], [1.875, 4.451, 15.234], [8.469, 7.524, 23.701], [6.708, 5.041, 21.947], [3.226, 7.363, 18.492], [8.457, 0.909, 22.224], [1.458, 6.148, 22.222], [4.671, 3.486, 16.904], [4.952, 2.271, 23.706], [8.556, 6.122, 20.18], [4.964, 7.521, 23.699], [8.458, 4.719, 23.757], [10.208, 5.035, 21.936], [4.88, 5.966, 20.156], [6.714, 8.818, 23.329], [10.204, 3.564, 23.328], [1.46, 9.962, 23.743], [10.081, 5.123, 18.362], [5.262, 1.252, 15.459], [1.729, 3.71, 19.661], [6.809, 0.594, 16.458], [3.508, 9.767, 17.464], [3.048, 4.952, 17.067], [1.738, 10.288, 12.158], [9.742, 5.611, 16.396], [0.394, 8.938, 16.18], [3.829, 7.833, 16.642], [3.165, 0.863, 16.048], [0.744, 6.025, 15.238], [2.403, 8.735, 13.666], [2.228, 8.2, 15.534], [6.618, 9.657, 15.229], [7.877, 5.761, 15.762], [10.36, 9.635, 12.458], [1.031, 8.836, 19.472], [5.472, 4.43, 15.325], [1.35, 0.63, 15.975], [10.216, 1.719, 16.656], [3.562, 10.234, 14.507]]}, "structure_after_r2SCAN": {"cell_angstrom": [10.5, 10.5, 29.0], "elements": "Si O Si O O O O O O Si O O O O Si Si O Si O Si O O O O Si O Si Si O O Si O O Si Si Si O O O Si O Si O O O Si Si Si Si O O O O O O O O O O O Si Si O O Si O O Si O O O O O O O Hf Hf O O Hf O O O Hf O O Hf O Hf O O Hf O Hf O O Hf Hf O O Hf O O Hf O O O O Hf Hf Hf O O O O O Hf O Hf O O O O O O O O Hf Hf O O O Hf Hf Hf O O O O O O Hf Hf O O O O Ta O O O Sc Sc Sc Ta O Sc O O O Sc O O O Sc O", "tags": "0001010000110101000111100111100111110110010100100001100100011101111000111121211111212121212121111122121121212222111221222221121112212212122212221111111111111111111111", "positions_angstrom": [[9.522, 5.212, 6.462], [1.116, 10.161, 7.672], [8.882, 2.516, 6.455], [0.891, 7.812, 12.35], [2.77, 6.05, 5.629], [8.392, 3.043, 12.372], [8.828, 3.955, 5.678], [6.67, 3.954, 9.028], [2.35, 8.626, 5.747], [1.227, 9.735, 6.082], [8.856, 7.827, 12.268], [9.785, 5.382, 12.45], [7.623, 1.512, 6.188], [4.428, 8.163, 10.224], [9.323, 7.994, 6.401], [3.433, 4.445, 9.2], [2.025, 3.406, 5.367], [4.542, 7.228, 8.912], [2.175, 1.933, 7.417], [2.913, 0.755, 11.374], [8.6, 0.938, 10.764], [0.133, 1.25, 9.171], [4.385, 0.301, 11.793], [5.944, 7.46, 8.094], [6.15, 8.318, 6.714], [4.208, 8.245, 12.925], [7.462, 7.765, 11.412], [9.516, 7.897, 9.44], [2.712, 0.655, 9.732], [8.635, 5.38, 7.829], [1.447, 2.0, 5.96], [6.45, 9.018, 11.829], [6.318, 2.218, 10.898], [6.451, 5.921, 15.447], [9.51, 3.969, 11.684], [1.946, 3.67, 11.704], [1.71, 0.561, 5.239], [4.27, 3.098, 9.469], [5.501, 7.202, 15.27], [3.375, 7.465, 6.197], [9.518, 6.581, 5.619], [7.579, 1.767, 11.786], [7.717, 8.217, 6.294], [4.386, 5.724, 9.461], [3.365, 7.484, 7.823], [2.111, 4.739, 6.343], [10.212, 6.837, 11.934], [8.258, 4.146, 8.804], [6.875, 0.624, 7.354], [3.033, 4.495, 7.638], [9.944, 7.774, 7.907], [7.135, 0.825, 12.973], [2.195, 4.667, 12.912], [5.924, 9.937, 6.806], [8.842, 2.826, 8.053], [9.863, 9.424, 9.958], [4.935, 7.755, 5.742], [0.576, 4.932, 6.841], [10.242, 9.147, 5.713], [10.32, 6.81, 10.299], [9.266, 0.37, 9.384], [5.799, 2.671, 9.457], [5.98, 1.523, 8.346], [7.944, 7.74, 9.862], [5.111, 7.944, 11.676], [8.997, 4.326, 10.199], [0.319, 3.944, 15.555], [1.67, 0.915, 8.57], [10.326, 1.927, 6.083], [8.086, 10.448, 8.199], [2.213, 4.395, 10.249], [6.23, 6.7, 11.612], [5.12, 1.775, 19.676], [0.313, 9.545, 14.199], [1.647, 5.19, 23.272], [10.368, 10.948, 18.932], [8.652, 6.636, 21.742], [3.612, 2.262, 17.283], [6.894, 7.785, 18.106], [10.337, 7.612, 18.89], [10.362, 2.527, 18.104], [1.836, 1.179, 19.579], [6.895, 2.8, 21.266], [10.283, 4.108, 19.219], [1.64, 2.747, 23.209], [6.37, 2.645, 17.114], [3.396, 4.043, 22.848], [3.226, 3.062, 15.023], [6.897, 4.05, 22.852], [1.626, 6.767, 19.599], [5.15, 10.441, 23.268], [3.294, 2.692, 19.184], [10.394, 8.042, 21.251], [3.325, 9.458, 18.972], [8.614, 1.396, 19.692], [10.069, 7.844, 16.912], [7.053, 9.264, 19.275], [5.435, 10.371, 13.465], [6.9, 10.77, 21.455], [8.653, 10.448, 23.266], [6.958, 2.35, 19.051], [3.4, 5.514, 21.456], [7.015, 10.866, 17.931], [6.866, 5.931, 18.881], [10.397, 10.769, 21.445], [8.39, 1.603, 15.426], [3.395, 2.793, 21.261], [4.545, 4.212, 18.614], [5.15, 1.384, 21.746], [10.4, 9.296, 22.834], [1.648, 1.381, 21.734], [10.389, 2.796, 21.255], [10.008, 10.724, 17.047], [2.776, 2.3, 11.818], [9.135, 9.324, 19.315], [8.648, 2.754, 23.218], [5.15, 6.632, 21.745], [0.39, 3.163, 11.659], [3.402, 9.295, 22.839], [6.91, 8.048, 21.26], [3.404, 8.041, 21.256], [3.402, 10.766, 21.448], [5.144, 5.193, 23.276], [5.129, 9.584, 19.648], [6.24, 5.409, 17.052], [1.65, 8.0, 23.204], [8.007, 4.102, 19.056], [3.275, 5.88, 18.665], [1.964, 4.802, 14.926], [8.66, 8.004, 23.217], [6.899, 5.52, 21.463], [3.646, 7.786, 17.982], [8.648, 1.388, 21.74], [1.649, 6.627, 21.738], [4.791, 3.877, 16.441], [5.143, 2.75, 23.222], [8.661, 6.637, 19.691], [5.155, 8.0, 23.215], [8.649, 5.198, 23.273], [10.399, 5.514, 21.452], [5.096, 6.393, 19.683], [6.905, 9.298, 22.844], [10.396, 4.044, 22.844], [1.651, 10.441, 23.259], [10.269, 5.562, 17.955], [5.296, 1.555, 15.001], [1.888, 4.175, 19.235], [6.824, 0.964, 16.1], [3.704, 10.3, 17.164], [3.164, 5.265, 16.649], [1.754, 10.332, 12.054], [9.848, 6.014, 15.947], [0.687, 9.305, 16.219], [4.364, 8.501, 16.154], [3.268, 1.245, 15.67], [0.88, 6.416, 14.794], [2.285, 8.719, 13.68], [2.454, 8.404, 15.567], [6.256, 9.789, 15.3], [8.025, 6.054, 15.184], [10.405, 9.695, 12.398], [1.179, 9.297, 18.558], [5.667, 4.629, 14.816], [1.44, 1.043, 15.632], [10.231, 2.068, 16.124], [3.587, 10.313, 14.366]]}, "run_times": ["melt and quench of 2 cells with the learned potential PET-MAD, 64 runs (166 atoms): 2,144 to 5,477 s each on 4 vCPUs (AMD EPYC, Intel Xeon).", "r²SCAN relaxation, 127 runs (166 atoms): 121 to 1,001 s each on 16 vCPUs (AMD EPYC, Intel Xeon).", "HSE06 single point, 4 runs (166 atoms): 422 to 528 s each on 16 vCPUs (AMD EPYC)."]}